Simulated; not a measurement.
{"formula": "CoSi(BO3)2", "space_group": "R-3", "property": "Bader charges", "method": {"name": "r²SCAN+U (U = 2.3 eV on Co), with Bader's analysis of the density", "program": "our DFT code", "known_error": "In our tests on over 100 crystals, our DFT code's and VASP's mean charges of an element differed by 0.01 e in the median, and by about 0.3 e at most, in perchlorates, where our DFT code's match a calculation with all the electrons."}, "notes": ["A Bader charge is not an oxidation state: in a salt it's usually smaller, and in an alloy it also counts how the atoms share the space.", "Our own script averages the atoms' charges, and gives any maximum of the density on a bond between two like atoms of a non-metal or metalloid to those atoms.", "The remaining notes are on the crystal's structure and ground state.", "In our tests on oxides, the gap in r²SCAN with a U missed measured ones by 0.5 eV on average, and was about as often too wide as too narrow.", "r²SCAN+U can choose the wrong magnetic order, or give one to a crystal that really has none."], "caution": "The crystal's structure or ground state is in some doubt; see the notes after the results.", "values": {"mean_charges_e": {"Co": 1.47, "Si": 3.35, "B": 2.43, "O": -1.61}, "mean_basin_volumes_Å3": {"Co": 9.1, "Si": 2.5, "B": 1.4, "O": 11.3}}, "structure": {"cell": {"a": 4.502, "c": 14.082}, "sites": [["Co", "3a", 0, 0, 0], ["Si", "3b", 0, 0, 0.5], ["B", "6c", 0, 0, 0.2392], ["O", "18f", 0.0378, 0.3226, 0.241]], "relaxed_in": "r²SCAN+U (U = 2.3 eV on Co)", "starting_structure": "a guess, made by putting other elements into a structure that a learned potential had relaxed, and scaling its cell"}, "ground_state": {"method": "r²SCAN+U", "program": "our DFT code", "energy_above_hull_meV_per_atom": 75, "magnetic_order": "ferromagnetic", "kind_of_order_is_decided_in_this_method": false}, "notes_on_the_results": {"notes": ["The remaining notes are on the crystal's structure and ground state.", "The magnetic order is undecided, since the lowest states are too close to rank with confidence.", "The gap depends on the order: in r²SCAN+U and on the same k-points, another state, with opposed spins and no net moment, has a gap that is 0.06 eV wider."]}, "run_times": {"this_property": ["Our DFT code, r²SCAN+U single point with Bader charges (10 atoms, 8×8×8 k-mesh, spin-polarised): 42 s on 4 vCPUs (AMD EPYC)."]}}